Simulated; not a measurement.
{"formula": "TiNbSnC", "space_group": "P-3m1", "property": "Mössbauer parameters", "of": {"nucleus": "119Sn"}, "method": {"name": "r²SCAN", "program": "dft", "known_error": "In our tests its isomer shifts missed 27 measured ones by 0.12 mm/s on average, and its splittings were typically a quarter off, and too large for tin(II)."}, "notes": ["The parameters are for atoms at rest. Velocities are for the γ ray of 23.87 keV. The splitting has the sign of eQVzz, for the excited level's tabulated quadrupole moment Q of −132 mb (Stone, IAEA, INDC(NDS)-0833, 2021).", "The isomer shift is against CaSnO₃ or SnO₂, from the density at the nucleus by a straight line that is fitted to the measured shifts of 27 sites. How well it ranks similar crystals hasn't been tested.", "Spin–orbit coupling is left out, which can move the gradients at and beside Sn. In our tests it moved some heavy elements' by next to nothing, and Bi's in Bi₂Se₃ by over half."], "structure": {"cell": {"a": 3.21, "c": 13.802}, "sites": [["Ti", "2d", "1/3", "2/3", 0.0796], ["Nb", "2d", "1/3", "2/3", 0.4153], ["Sn", "2d", "1/3", "2/3", 0.7539], ["C", "1a", 0, 0, 0], ["C", "1b", 0, 0, 0.5]], "relaxed_in": "r²SCAN", "starting_structure": "a calculated one from the Open Quantum Materials Database"}, "values": {"sites": {"Sn": {"isomer_shift_mm_per_s": 2.0, "quadrupole_splitting_mm_per_s": 2.3, "Vzz_1e21_V_per_m2": -27.7, "asymmetry": 0, "Vzz_axis": "along c"}}}, "ground_state": {"method": "r²SCAN", "program": "dft", "energy_above_hull_meV_per_atom": 6, "magnetic_order": "none"}, "notes_on_the_results": {"notes": ["By Löwdin's projections, Sn's valence shell holds 1.41 s and 2.85 p electrons, of which the p orbital along the axis of Vzz holds 1.20 electrons, and the two across it 0.83 each on average. These counts move charge from anions to cations, so they compare only between sites with like neighbours, and to about 0.03 electron. In our tests such counts followed large changes of a gradient, but not always those of about 10%. In a few test crystals an s electron was worth about +3.6 mm/s of shift, and a p electron −0.4."]}, "run_times": {"this_property": ["r²SCAN single point with electric field gradients, 2 runs (8 atoms): 8 s (1,800 k-points) and 14 s (3,528 k-points) on 16 vCPUs (Intel Xeon).", "r²SCAN single point (8 atoms, 900 k-points): 36 s on 4 vCPUs (Intel Xeon).", "Together these used 8.3 vCPU-minutes."]}}